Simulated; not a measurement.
{"formula": "MnSnF6", "space_group": "P312", "property": "magnetic ordering temperature, exchange couplings and magnons", "method": {"name": "r²SCAN+U (U = 1.7 eV on Mn) fit to collinear orders' energies, with a classical Monte Carlo", "program": "The DFT code and UppASD 6.0.2", "known_error": "On oxides and fluorides with a U it was mostly too low, and came within a quarter of the measured ordering temperature for 7 of 9 in our first test but only 1 of 11 in a second, where it gave 0.1 to 2 times the measured one, and it was far too high for a ferromagnetic iodide."}, "notes": ["These values belong to the calculated collinear order, which may well not be the real one, and another order would have others.", "The couplings are from the energies of collinear orders, with the relaxed crystal held. 16 runs were made, in cells of up to 32 atoms. The k-meshes have 24 to 48 points.", "The model leaves out anisotropy, which can hold a collinear order against a small gain.", "The Curie–Weiss temperature is much rougher than an ordering temperature, and can have the wrong sign where couplings compete.", "A coupling's neighbours are the number of such pairs that an atom of its first site has, on average.", "With the same couplings, quantum spins S would have mean-field and Curie–Weiss temperatures (S + 1)/S times as large as these classical ones.", "With a U the couplings and magnons may still be too strong. Classical spins order too low, which can hide that in the temperature.", "The values leave out spin–orbit coupling.", "The remaining notes are on the crystal's structure and ground state.", "In our tests on five chlorides and bromides, the gap in r²SCAN with a U was up to 1.5 eV too narrow. We have tested no fluoride, whose gap may be several eV too narrow.", "r²SCAN+U can choose the wrong magnetic order, or give one to a crystal that really has none."], "caution": "Some of these results are doubtful; see the notes after them.", "values": {"neel_temperature_K": null, "mean_field_temperature_K": null, "curie_weiss_temperature_K": -10, "model_keeps_the_order": false, "magnon_bandwidth_meV": null, "mean_spins_with_what_they_induce_μB": {"Mn": 5.0}, "chief_couplings": [{"pair": "Mn–Mn", "distance_Å": 4.89, "neighbours": 2, "spins": "half opposed", "J_meV": -0.39}, {"pair": "Mn–Mn", "distance_Å": 5.08, "neighbours": 6, "spins": "67% opposed", "J_meV": -0.15}, {"pair": "Mn–Mn", "distance_Å": 7.05, "neighbours": 6, "spins": "83% opposed", "J_meV": -0.17}, {"pair": "Mn–Mn", "distance_Å": 7.05, "neighbours": 6, "spins": "17% opposed", "J_meV": 0.0}, {"pair": "Mn–Mn", "distance_Å": 8.8, "neighbours": 6, "spins": "33% opposed", "J_meV": 0.0}]}, "structure": {"cell": {"a": 5.081, "c": 4.893}, "sites": [["Mn", "1a", 0, 0, 0], ["Sn", "1d", "1/3", "2/3", 0.5], ["F", "6l", 0.0271, 0.3455, 0.2614]], "relaxed_in": "r²SCAN+U (U = 1.7 eV on Mn)", "starting_structure": "a calculated one from the Alexandria database"}, "ground_state": {"method": "r²SCAN+U", "program": "dft", "energy_above_hull_meV_per_atom": 8, "magnetic_order": "antiferromagnetic"}, "notes_on_the_results": {"notes": ["They are fitted to E = −Σ J e·e over pairs of unit vectors, so a positive J favours parallel spins. There are 5 couplings, out to 8.8 Å, which take in those of longer bonds. The fit misses the energies by 0.00 meV per spin, where those energies span 1.8 meV per spin.", "All of one atom's couplings add up to: Mn +0.94 meV. In such a sum each counts as positive where it favours this order. In the model, parallel spins lie 1.8 meV per spin above this order, with the structure held.", "Cooled in UppASD, the model ends in a spiral or canted state, 0.19 meV per spin below this order. That gain is 28.3% of the cooled state's energy. In that state the Mn–Mn pairs at 4.89 Å that are parallel in this order have a mean cosine of −0.27, and the Mn–Mn pairs at 7.05 Å that are opposed in this order have a mean cosine of −0.42.", "In a classical Monte Carlo (UppASD) the cooled state orders at 3.1 K, against 5.0 K in mean field. Since that state isn't the collinear order that was calculated, neither of its temperatures is given as a value.", "The remaining notes are on the crystal's structure and ground state.", "The crystal lies 8 meV per atom above another structure of this formula, one from the Materials Project in space group R-3."]}, "run_times": {"this_property": ["r²SCAN+U single point, 10 runs (32 atoms, spin-polarised): from 9 s (30 k-points) to 23 s (24 k-points) on 16 vCPUs, summing to 3.0 min.", "r²SCAN+U single point, 6 runs (16 atoms, spin-polarised): from 9 s (48 k-points) to 17 s (45 k-points) on 4 vCPUs (AMD EPYC), summing to 77 s.", "UppASD, classical Heisenberg Monte Carlo temperature scan with the model's ground state (4 spins and 52 couplings per cell, supercells of some thousands of spins): 3.8 min on 16 vCPUs (AMD EPYC).", "Together these used 1.9 vCPU-hours."]}}